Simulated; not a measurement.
{"formula": "BiIn2WO8", "space_group": "Cmmm", "property": "electric field gradients and quadrupole couplings", "method": {"name": "r²SCAN", "program": "dft", "known_error": "In our tests on 74 crystals, 83 quadrupole couplings of various elements lay typically 10% from the measured ones, and within 25% four times in five, though small ones can be far off."}, "notes": ["The gradients are for atoms at rest. Vzz is the tensor's principal value of largest size. A coupling is the size of eQVzz/h, for the isotope's tabulated quadrupole moment Q (Stone, IAEA, INDC(NDS)-0833, 2021, and for Bi arXiv:2503.19488). A site's number counts its element's sites in the structure's order. The gradients are calculated with harder PAW data than usual, which can change the gradients at elements other than Bi by about a tenth.", "Spin–orbit coupling is left out, which can move the gradients at and beside Bi, In and W. In our tests it moved some heavy elements' by next to nothing, and Bi's in Bi₂Se₃ by over half."], "caution": "Some of these results are doubtful; see the notes after them.", "structure": {"cell": {"a": 6.783, "b": 6.955, "c": 6.613}, "sites": [["Bi", "2a", 0, 0, 0], ["In", "4l", 0, 0.5, 0.2593], ["W", "2d", 0, 0, 0.5], ["O", "4g", 0.3132, 0, 0], ["O", "4h", 0.2848, 0, 0.5], ["O", "8n", 0, 0.1865, 0.2846]], "relaxed_in": "r²SCAN", "starting_structure": "a calculated one from the Alexandria database"}, "values": {"sites": {"Bi": {"Vzz_1e21_V_per_m2": -43.0, "asymmetry": 0.41, "Vzz_axis": "along a (towards a neighbouring O)", "isotope": "209Bi", "quadrupole_coupling_size_MHz": 439, "highest_NQR_line_MHz": 72.1}, "In": {"Vzz_1e21_V_per_m2": -7.26, "asymmetry": 0.31, "isotope": "115In", "quadrupole_coupling_size_MHz": 135, "highest_NQR_line_MHz": 22.4}, "W": {"Vzz_1e21_V_per_m2": 8.04, "asymmetry": 0.99}, "O1": {"Vzz_1e21_V_per_m2": 10.0, "asymmetry": 0.98, "isotope": "17O", "quadrupole_coupling_size_MHz": 6.21, "highest_NQR_line_MHz": 1.65}, "O2": {"Vzz_1e21_V_per_m2": -5.63, "asymmetry": 0.36, "isotope": "17O", "quadrupole_coupling_size_MHz": 3.48, "highest_NQR_line_MHz": 1.02}, "O3": {"Vzz_1e21_V_per_m2": -6.18, "asymmetry": 0.65, "isotope": "17O", "quadrupole_coupling_size_MHz": 3.83, "highest_NQR_line_MHz": 1.07}}}, "ground_state": {"method": "r²SCAN", "program": "dft", "energy_above_hull_meV_per_atom": 70, "magnetic_order": "none"}, "notes_on_the_results": {"notes": ["By Löwdin's projections, Bi's p orbital along the axis of Vzz holds 0.54 electrons, and the two across it 0.50 each on average. These counts move charge from anions to cations, so they compare only between sites with like neighbours, and to about 0.03 electron. In our tests an imbalance of under 0.2 electron followed the gradient poorly.", "At In, W, O1, O2 and O3, a coarser mesh of k-points may change the gradient by up to a quarter, or by 0.04 × 10²¹ V/m² where it is small.", "Where the asymmetry is near 1, Vzz's sign and axis say little.", "The remaining notes are on the crystal's structure and ground state.", "The ground state's Fermi level lies about 1.0 eV below a gap of about 0.8 eV, with 1 hole between them for every 12 atoms."]}, "run_times": {"this_property": ["r²SCAN single point with electric field gradients (12 atoms, 1,200 k-points, 800 eV cutoff): 52 s on 16 vCPUs (Intel Xeon).", "r²SCAN single point with electric field gradients (12 atoms, 576 k-points, 800 eV cutoff): 59 s on 4 vCPUs (AMD EPYC).", "r²SCAN single point (12 atoms, 576 k-points): 28 s on 4 vCPUs (AMD EPYC).", "Together these used 20 vCPU-minutes."]}}